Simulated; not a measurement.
{"formula": "K4P2O7", "space_group": "P6_3/mmc", "property": "Bader charges", "method": {"name": "r²SCAN, with Bader's analysis of the density", "program": "our DFT code", "known_error": "In our tests on over 100 crystals, our DFT code's and VASP's mean charges of an element differed by 0.01 e in the median, and by about 0.3 e at most, in perchlorates, where our DFT code's match a calculation with all the electrons."}, "notes": ["Sites are numbered by element in the order of the structure's list, and are given only where an element's atoms differ by 0.05 e or more.", "A Bader charge is not an oxidation state: in a salt it's usually smaller, and in an alloy it also counts how the atoms share the space.", "Our own script averages the atoms' charges, and gives any maximum of the density on a bond between two like atoms of a non-metal or metalloid to those atoms.", "The remaining notes are on the crystal's structure and ground state.", "A real form can lie above another if it is made at high pressure or temperature. DFT can also misrank two forms, as r²SCAN puts rutile above anatase, and hcp Co above bcc.", "The gap in r²SCAN is typically 20 to 30% too narrow, by our tests."], "caution": "The crystal's structure or ground state is in some doubt; see the notes after the results.", "structure": {"cell": {"a": 5.917, "c": 14.883}, "sites": [["K", "2a", 0, 0, 0], ["K", "2b", 0, 0, 0.25], ["K", "4f", "1/3", "2/3", 0.5794], ["P", "4f", "1/3", "2/3", 0.1421], ["O", "2c", "1/3", "2/3", 0.25], ["O", "12k", 0.1909, 0.3818, 0.1136]], "relaxed_in": "r²SCAN", "starting_structure": "a calculated one from the Materials Project"}, "values": {"mean_charges_e": {"K": 0.88, "P": 3.86, "O": -1.61}, "charges_of_unlike_sites_e": {"O1": -1.66, "O2": -1.6}, "mean_basin_volumes_Å3": {"K": 20.0, "P": 2.8, "O": 18.1}}, "ground_state": {"method": "r²SCAN", "program": "our DFT code", "energy_above_hull_meV_per_atom": 23, "magnetic_order": "none"}, "notes_on_the_results": {"notes": ["The basins leave out 6% of the cell, where the density is under 0.001 electrons per bohr³.", "The remaining notes are on the crystal's structure and ground state.", "The crystal lies 23 meV per atom above another structure of this formula, one built by analogy with a form of K₃LiP₂O₇, in space group C2."]}, "run_times": {"this_property": ["Our DFT code, r²SCAN single point with Bader charges (26 atoms, 147 k-points): 39 s on 4 vCPUs (AMD EPYC)."]}}